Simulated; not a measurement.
{"formula": "PNF2", "space_group": "Cmc2_1", "property": "core-level binding energy in X-ray photoemission", "of": {"line": "P 2p3/2"}, "method": {"name": "HSE06 without the valence electrons' spin–orbit coupling, with a core electron taken out of one atom in a supercell of 48 atoms, and the valence electrons relaxed (ΔSCF)", "program": "dft", "known_error": "In our tests without moments, this calculation in HSE06 missed 25 measured lines of B to Ti by 0.45 eV on average, mostly on the low side."}, "notes": ["The hole leaves the supercell charged. The DFT code adds 1.05 eV for its periodic images, with the electrons' permittivity of 2.0 to 2.7 that it gives in r²SCAN.", "Counted from the valence band's top, an energy tells as much of that top as of the atom's charge, and a spectrum that is counted from the Fermi level would lie higher.", "The energies are the calculation's own, with no measured line to set their scale. In the supercell, the DFT code's search for a lower state of the electrons was off. Satellites, vibrations and surfaces are left out.", "The remaining notes are on the crystal's structure and ground state.", "The gap of a halide in r²SCAN+rVV10 is typically 25 to 35% too narrow, by our tests."], "values": {"binding_energy_from_the_valence_band_top_eV": 131.58, "counted_from": "the valence band's top"}, "structure": {"cell": {"a": 8.373, "b": 5.143, "c": 4.907}, "sites": [["P", "4a", 0, 0.144, 0], ["N", "4a", 0, 0.0999, 0.3135], ["F", "8b", 0.1399, 0.3279, 0.9304]], "relaxed_in": "r²SCAN+rVV10", "starting_structure": "a calculated one from the Materials Project"}, "ground_state": {"method": "r²SCAN+rVV10", "program": "dft", "energy_above_hull_meV_per_atom": 0, "magnetic_order": "none"}, "notes_on_the_results": {"notes": ["The same calculation in plain r²SCAN gives 134.13 eV. Part of that difference is the core's own, and alike in all of the element's crystals."]}, "run_times": {"this_property": ["HSE06 single point (8 atoms, 48 k-points): 6 s on 16 vCPUs (AMD EPYC).", "r²SCAN DFPT permittivity and Born charges with their ground state (8 atoms, 96 k-points, further k-points of its own for the field's response): 9 s on 4 vCPUs (AMD EPYC).", "pydefect, image-charge correction: 2 s on 4 vCPUs (Intel Xeon).", "HSE06 ΔSCF core-level binding energy from a ground state and a spin-polarised core-hole run (48 atoms, 8 k-points): 7.2 min on 16 vCPUs (AMD EPYC).", "r²SCAN+rVV10 single point (8 atoms, 48 k-points): 4 s on 4 vCPUs (AMD EPYC).", "r²SCAN single point (8 atoms, 48 k-points): 5 s on 4 vCPUs (AMD EPYC).", "r²SCAN ΔSCF core-level binding energy from a ground state and a spin-polarised core-hole run (48 atoms, 8 k-points): 22 s on 16 vCPUs (AMD EPYC).", "Together these used 2.1 vCPU-hours."]}}